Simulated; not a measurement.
{"formula": "C9H12O5", "space_group": "P-1", "property": "band gap under pressure", "method": {"name": "r²SCAN+rVV10, from cells of slightly less and more volume with the shape and atoms relaxed, at 0 K", "program": "dft", "known_error": "In our tests of r²SCAN on nine mostly stiff crystals without moments, the gap's dE/d ln V was on average 1.0 eV from the measured one and its dE/dP 7 meV per GPa, though a soft crystal's error per GPa can be many times that."}, "notes": ["Its molecules, chains or layers are only weakly bound to one another, so the modulus, and any slope per GPa, is rough.", "The remaining notes are on the crystal's structure and ground state.", "In a crystal of molecules, the gap in r²SCAN+rVV10 was typically 35 to 45% narrower than by G₀W₀ in our tests."], "caution": "Some of these results are doubtful; see the notes after them.", "structure": {"cell": {"a": 5.568, "b": 7.619, "c": 10.235, "alpha": 101.99, "beta": 96.64, "gamma": 90.94}, "sites": [["C", "2i", -0.0037, 0.1573, 0.1489], ["C", "2i", 0.1654, 0.1399, 0.8219], ["C", "2i", 0.1631, 0.7137, 0.6016], ["C", "2i", 0.1566, 0.4498, 0.1623], ["C", "2i", 0.222, 0.945, 0.8265], ["C", "2i", 0.2645, 0.0457, 0.6233], ["C", "2i", 0.305, 0.8761, 0.6842], ["C", "2i", 0.4, 0.2514, 0.8291], ["C", "2i", 0.4716, 0.1833, 0.6855], ["H", "2i", 0.0352, 0.1962, 0.8888], ["H", "2i", 0.1028, 0.5821, 0.2097], ["H", "2i", 0.2, 0.4707, 0.5067], ["H", "2i", 0.2047, 0.449, 0.0619], ["H", "2i", 0.2234, 0.0199, 0.5144], ["H", "2i", 0.3095, 0.4085, 0.2238], ["H", "2i", 0.3698, 0.9335, 0.9037], ["H", "2i", 0.3632, 0.3942, 0.8468], ["H", "2i", 0.3518, 0.876, 0.3138], ["H", "2i", 0.4708, 0.2909, 0.6299], ["H", "2i", 0.4955, 0.8454, 0.6935], ["H", "2i", 0.463, 0.7711, 0.0913], ["O", "2i", 0.0511, 0.6691, 0.8456], ["O", "2i", 0.0609, 0.1236, 0.6844], ["O", "2i", 0.0587, 0.2918, 0.4256], ["O", "2i", 0.1895, 0.0952, 0.1264], ["O", "2i", 0.2999, 0.5797, 0.5608]], "relaxed_in": "r²SCAN+rVV10", "starting_structure": "a measured one from the Crystallography Open Database"}, "values": {"gap_slope_with_pressure_meV_per_GPa": -67.2, "gap_slope_with_log_volume_eV": 0.96, "least_direct_gap_slope_with_log_volume_eV": 0.98, "hydrostatic_bulk_modulus_GPa": 14.2}, "ground_state": {"method": "r²SCAN+rVV10", "program": "dft", "energy_above_hull_meV_per_atom": 192, "band_gap_eV": 4.87, "magnetic_order": "none"}, "notes_on_the_results": {"notes": ["With 2% less and more volume (steps of 0.02 in ln V), and the shape and atoms relaxed, the pressure changes by +0.31 and −0.26 GPa, which is a bulk modulus of 14.2 GPa. Each 1% of volume changes a by 0.23%, b by 0.32% and c by 0.48%, and the angles too.", "The r²SCAN+rVV10 gap changes by −20 meV when squeezed and by +19 meV when stretched, so dE/d ln V is 0.96 eV and dE/dP is −67.2 meV per GPa.", "The least direct gap changes by −20 meV when squeezed and by +19 meV when stretched, so its dE/d ln V is 0.98 eV and its dE/dP is −68.9 meV per GPa.", "A slope of under 1 eV in the volume is within the method's error, so even its sign is unsure.", "The remaining notes are on the crystal's structure and ground state.", "Its volume ends 8% smaller than in the measured structure from which it began. The calculation leaves out thermal and zero-point expansion."]}, "run_times": {"this_property": ["r²SCAN+rVV10 relaxation in a fixed cell, 11 runs (52 atoms, 96 k-points): from 17 s (1 step) to 1.9 min (10 steps) on 16 vCPUs, summing to 9.7 min.", "r²SCAN+rVV10 single point with band energies, 3 runs (52 atoms, 24 k-points): from 17 s (bands at 48 k-points) to 24 s (bands at 75 k-points) on 16 vCPUs (Intel Xeon), summing to 59 s.", "Together these used 2.8 vCPU-hours."]}}